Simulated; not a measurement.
{"formula": "WMoS4", "space_group": "Cmm2", "property": "point defect", "of": {"defect": "Mo vacancy"}, "method": {"name": "r²SCAN+rVV10 supercell at one k-point, searched from several starting structures in PBEsol, corrected for its size, and set against HSE06's band edges", "program": "VASP 6.6.1, with our DFT code for the band edges and the permittivity, and pydefect 0.10.1 for the correction", "known_error": "This sort of defect wasn't checked systematically, but donors' levels deeper than 0.1 eV were 0.4 eV from measured ones on average, and anion vacancies' 0.6 eV; formation energies were 0.5 eV off for Schottky and Frenkel pairs, nearly all in halides, and a like calculation of neutral oxygen vacancies was 0.8 eV off."}, "notes": ["Charges from +2 to −4 were calculated, in a supercell of 48 atoms whose images lie 9.6 Å apart. There, at one mean-value k-point, away from Γ, VASP relaxed 44 defect structures with PBEsol, and then, with r²SCAN+rVV10, the best at each charge that the defect held. A relaxation stops, often at its first step in the second functional, once it is predicted to gain under 4 meV more in the first or 8 meV in the second, and that gain is counted. One that runs out of steps may have up to 50 meV left. The size correction (after Kumagai and Oba) uses a static permittivity of 5.3 to 14.0 by axis."], "caution": "Some of these results are doubtful; see the notes after them.", "structure": {"cell": {"a": 3.179, "b": 12.644, "c": 5.488}, "sites": [["W", "2a", 0, 0, 0], ["Mo", "2b", 0, 0.5, 0.4978], ["S", "4e", 0, 0.1233, 0.3318], ["S", "4e", 0, 0.3769, 0.833]], "relaxed_in": "r²SCAN+rVV10", "starting_structure": "a calculated one from the Open Quantum Materials Database"}, "values": {"host_band_gap_eV": 1.53, "stable_charges": [0, -1, -2, -3], "further_charges_may_be_stable": true, "transition_levels": [{"charges": "0/-1", "above_valence_band_eV": 0.4, "below_conduction_band_eV": 1.13}, {"charges": "-1/-2", "above_valence_band_eV": 0.89, "below_conduction_band_eV": 0.64}, {"charges": "-2/-3", "above_valence_band_eV": 1.38, "below_conduction_band_eV": 0.16}], "formation_energy_with_fermi_level_at_valence_band_top_eV": {"+1": 4.1, "0": 3.88, "-1": 4.28, "-2": 5.17, "-3": 6.54, "-4": 8.36}, "formation_energy_with_fermi_level_in_mid_gap_eV": 3.51, "growth_for_these_energies": {"favours_the_defect": "most", "chemical_potentials_from_elements_at_0_K_eV": {"Mo": -2.97}, "in_equilibrium_with": ["elemental S", "solid MoS₂ from the Materials Project"]}, "opposite_growth": {"chemical_potentials_from_elements_at_0_K_eV": {"Mo": -0.23}, "in_equilibrium_with": ["elemental W", "solid MoS₂ from the Materials Project", "solid WS₂ from the Materials Project"], "adds_to_formation_energy_eV": 2.75}, "unpaired_electrons": {"0": 0, "-1": 1, "-2": null, "-3": 1}, "capture_of_a_carrier": {"charge_before": -2, "captures": "hole", "zero_phonon_line_eV": 0.89, "relaxation_energy_eV": 0.05, "mean_phonon_energy_meV": null, "huang_rhys_factor": null, "classical_barrier_to_nonradiative_capture_eV": null, "emission_peak_if_radiative_eV": 0.84, "emission_width_at_300_K_eV": 0.12}}, "ground_state": {"method": "r²SCAN+rVV10", "program": "our DFT code", "energy_above_hull_meV_per_atom": 3, "magnetic_order": "none"}, "notes_on_the_results": {"notes": ["Aligned by the mean electrostatic potential, HSE06's valence-band top lies 0.26 eV below r²SCAN+rVV10's, and its conduction-band bottom 0.19 eV above r²SCAN+rVV10's, whose gap is 1.08 eV with the supercell's settings. These values leave out spin–orbit coupling, which narrows the ground state's gap by 0.05 eV. Unless it is said below, a deep level stays put while those edges move, so its depth changes by that edge's shift.", "No positive state was found to be stable in the gap (though the crossing (+1/0) lies only 0.22 eV inside the valence band).", "At a charge of −3, with one unpaired electron and 65% of the atoms' spin on two W and two Mo, its 6 nearest S (at first 2.41 Å away) move about 0.05 Å outwards. At a charge of −2, with two unpaired electrons and 65% of the atoms' spin on two Mo and two W, its 6 nearest S (at first 2.41 Å away) move about 0.05 Å outwards. At a charge of −1, with one unpaired electron and 62% of the atoms' spin on two Mo and one W, its 6 nearest S (at first 2.41 Å away) move about 0.05 Å outwards. At a charge of 0, its 6 nearest S (at first 2.41 Å away) move about 0.05 Å outwards.", "These energies put the crystal 3 meV per atom above its competing phases of other formulas, which is within the functional's error, so it is taken as level with them, which narrows the chemical potentials' range or fixes them.", "At a charge of −2 the defect can capture a hole from the valence-band top, which frees 0.89 eV. The atoms then move, by 1.1 amu^½ Å in mass-weighted distance, and give 0.05 eV to phonons, so the emission peaks at 0.84 eV. They relax too little within the cell for the phonons' energy to be told from noise, but by a classical estimate the band is 0.12 eV wide at half its height at 300 K. As it came, that energy is 28 meV, for a Huang–Rhys factor of 1.7, which is only for information. The two states' parabolas cross 3.7 eV up, which is the classical barrier to capture without light. Any error in HSE06's gap passes into these energies. With so little relaxation the barrier can't be told from noise either. In our tests in GaN, this method's emission peaks were 0.15 to 0.9 eV too low.", "At a charge of −2 or above, the vacancy's holes can bond the anions around it in many ways. So further starting structures brought those anions together, or moved one towards the empty site. The most promising new structures, if any, were also relaxed in r²SCAN+rVV10, and count where it finds them clearly lower. A still lower one isn't ruled out. The spin isn't settled, since with no unpaired electrons the charge of −2 lies only about 0.01 eV higher than with two. That near the conduction-band bottom, and at so high a charge, (−2/−3) may not lie in the gap at all, given the error of the correction for the cell's size.", "The closed shell at a charge of −4 didn't come out stable, but may be, since in r²SCAN the size correction and the valence-band top's move to HSE06's come to over two thirds of its level's height.", "With the Fermi level at the valence-band top, the formation energy is 5.41 eV at a charge of +2. By these runs that charge is never stable, and in a larger cell the defect may not keep it.", "At a charge of −4, where it isn't stable, the last carriers may be the band's own, which only so small a cell holds near the defect. The size correction reaches 4.0 eV, so the energy at a charge of −3 and −4 is less sure. The level (−2/−3) lies inside r²SCAN's own conduction band, and would leave the gap if it moved with that edge to HSE06's. Each charge's spin was chosen at a k-point that splits degenerate levels, and in PBEsol unless another came close there, so a higher one may be the true one.", "The remaining notes are on the crystal's structure and ground state.", "At its size, the gap in r²SCAN+rVV10 is typically 20 to 40% too narrow, by our tests, and can be under half the real one."]}, "run_times": {"this_property": ["Our DFT code, r²SCAN single point, 2 runs (6 atoms): 5 s (120 k-points) and 9 s (360 k-points) on 4 vCPUs (AMD EPYC).", "Our DFT code, r²SCAN single point with band energies, 4 runs (6 atoms): from 6 s (120 k-points, bands at 35 k-points) to 8 s (162 k-points, bands at 4 k-points) on 4 vCPUs (AMD EPYC), summing to 30 s.", "Our DFT code, HSE06 single point with band energies (6 atoms, 162 k-points, bands at 3 k-points): 60 s on 16 vCPUs (AMD EPYC).", "Our DFT code, r²SCAN DFPT Γ-point phonons, permittivity and Born charges with their ground state (6 atoms, 160 k-points, further k-points of its own for the field's response): 25 s on 16 vCPUs (AMD EPYC).", "pydefect, finite-size charge corrections, 45 runs: 2 to 3 s each on 4 vCPUs, summing to 1.8 min.", "Its runs, timed or not, include those on the perfect crystal, and any on an element, but not those behind its hull of competing phases."]}}